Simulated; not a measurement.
{"material": "amorphous SiO₂/largely crystalline HfO₂ with an oxide layer of 50% Ge and 50% Lu, at 10.9×10¹⁴ cations/cm²", "family": "thinner and thicker dipole layers between amorphous silica and largely crystalline hafnia", "design": {"dopant": "Ge", "codopant": "Lu", "share": 50, "cations": 12}, "added_cations_1e14_per_cm2": {"Ge": 5.44, "Lu": 5.44}, "method": "Learned potentials made this structure. NEP89 quenched the two films, and PET-MAD relaxed them, and then, with every mass set to 25 u, melted the middle of the stack at 5000 K, held it at 3200 K for 4.5 ps, cooled it to 1400 K in 9 ps and then to 100 K, and relaxed it. r²SCAN at 500 eV (PAW, Γ point, dipole correction) then relaxed it for up to 12 steps, towards 0.12 eV/Å. Atoms tagged 0 stayed where the potentials put them, and those tagged 2 moved as one body. The undoped stacks' and crystalline oxides' values were calculated beforehand in the DFT code, with the same PAW files. A threshold shift is the vacuum step of a blank, which is the same stack with a layer of HfO₂, less this stack's. The blank's layer has as many cations as this one. What HSE06 adds to the blank is taken from a blank with eight. No cell was tested for whether bonds still join the silica to the hafnia.", "check_against_measurements": "At this dose the method failed its check. With La, Al and Y, mean shifts from the blank were 0.37 V off, where predicting no shift gives 0.29, though the three came out in the measured order. From the stack with no layer, which wasn't the check's zero, they were 0.20 V off. The measured values were interpolated or scaled from other doses, and the other elements and quantities are unchecked at this one. No measured shift was compared for Ge. No measured shift was compared for Lu.", "limits": "There is no silicon channel, gate metal or fixed charge, and the layer was put at the interface by hand. The potentials have no explicit long-range electrostatics. PET-MAD's energies favour large dipoles more than r²SCAN's do, so it probably exaggerates differences between layers. The slab's free faces can set its gap. The melt's height is fixed by an assumed volume for each oxide, which the added thickness mostly repeats.", "note": "This is one small glass. Its step scatters from glass to glass by 0.6 to 1.2 V, depending on the layer, so only the mean of many is a prediction. A state's shares are as the DFT code divides it among the atoms, and another division would give other shares.", "zero_of_the_shifts": "The blank only adds HfO₂ to HfO₂, which should shift nothing, yet its vacuum step lies 0.41 ± 0.05 V from that of the stack with no layer, for an unknown cause. So the zero of these shifts is unsure by about that much, and those from the blank were mostly more negative than the measured ones. This layer's mean shift is negative from the blank and positive from the stack with no layer, so the calculation doesn't show which way it moves a threshold.", "threshold_shift_of_all_cells_V": {"mean": -0.181, "standard_error": 0.082, "cells": 127, "mean_from_the_stack_with_no_layer": 0.219}, "r2SCAN": {"vacuum_step_hafnia_less_silica_eV": -0.959, "slab_gap_eV": 3.654, "highest_filled_state_shares": {"O": 0.91, "Si": 0.0, "Hf": 0.05, "Lu": 0.03, "Ge": 0.0}, "lowest_empty_state_shares": {"O": 0.58, "Si": 0.02, "Hf": 0.04, "Lu": 0.05, "Ge": 0.31}, "threshold_shift_V": -1.128, "largest_force_left_eV_per_angstrom": 0.089, "dopants": {"Ge": {"effective_coordination_number": 4.08, "oxygen_bond_angstrom": 1.764, "share_of_its_oxygens_on_Si": 0.19, "share_of_its_oxygens_on_Hf": 0.38}, "Lu": {"effective_coordination_number": 5.12, "oxygen_bond_angstrom": 2.196, "share_of_its_oxygens_on_Si": 0.4, "share_of_its_oxygens_on_Hf": 0.4}}, "Si_O_Si_bridges": 42, "oxygens_on_one_Si": 12, "O_O_bonds": 0}, "structure_from_the_learned_potentials": {"cell_angstrom": [10.5, 10.5, 30.0], "elements": "O O Si O Si O O O O O Si Si O O O O O O O Si O O Si O O O O O Si O O O O Si O Si O Si O O Si O O O Si O O O Si O Si Si Si Si Si O O O O O O O O O Si Si Si Si O Si O Si O O O Hf O O O O O O O Hf Hf O O O O O Hf Hf O O O O O O Hf Hf O O Hf O Hf O O Hf Hf O Hf Hf O O Hf O Hf O O Hf O O O O O O Hf O Hf O O Hf O O O Hf O Hf Hf O O Hf Hf O Lu O Lu O O Ge O O Lu O O O O Lu O O Ge Ge O O Ge Lu O O O O Lu O Ge O Ge O O", "tags": "111011001000011111000100110010101011101010011011010000000011000001111111212212121112222111212211112111111221122112221222212122221122111211222112111111111111111111111111111111111", "positions_angstrom": [[1.123, 4.008, 11.933], [10.105, 3.81, 8.872], [1.14, 0.611, 8.93], [2.556, 7.418, 8.495], [0.586, 1.544, 15.966], [9.321, 1.832, 10.522], [2.048, 0.667, 7.668], [3.734, 3.728, 5.735], [1.336, 9.639, 9.586], [0.396, 8.59, 7.451], [4.088, 7.032, 8.145], [5.14, 9.681, 6.616], [4.251, 5.845, 7.058], [3.426, 3.0, 11.161], [5.802, 0.326, 19.56], [8.245, 4.852, 12.044], [0.266, 7.294, 9.728], [10.16, 7.107, 12.307], [7.866, 5.01, 7.346], [4.957, 4.532, 6.419], [5.914, 10.472, 7.818], [7.89, 0.04, 9.567], [1.022, 4.642, 8.308], [4.654, 8.32, 7.355], [9.236, 3.671, 14.047], [5.928, 9.028, 9.822], [7.579, 8.41, 7.646], [7.849, 2.363, 8.085], [8.803, 0.222, 10.916], [9.134, 9.117, 5.574], [6.134, 9.718, 12.292], [1.551, 3.405, 7.397], [7.165, 4.435, 9.7], [1.189, 8.236, 8.799], [3.968, 0.256, 11.028], [9.668, 7.611, 10.896], [5.911, 8.494, 15.134], [7.139, 3.821, 8.165], [3.373, 5.593, 11.562], [9.204, 5.132, 5.203], [2.434, 4.342, 11.085], [6.347, 9.361, 5.54], [3.873, 10.435, 5.943], [2.005, 4.841, 9.548], [5.038, 9.475, 11.107], [7.524, 7.031, 5.459], [6.028, 6.082, 11.567], [10.198, 1.087, 8.342], [2.306, 0.413, 6.085], [1.725, 1.6, 10.029], [7.704, 5.474, 5.797], [7.001, 9.549, 8.641], [0.225, 5.644, 5.59], [2.143, 3.384, 5.855], [7.676, 8.526, 6.021], [5.615, 3.677, 7.636], [6.231, 4.824, 5.391], [2.024, 1.841, 5.351], [4.779, 6.516, 9.473], [4.373, 3.027, 14.512], [0.423, 7.21, 5.134], [0.58, 5.734, 7.184], [1.295, 9.807, 5.419], [1.266, 4.502, 5.026], [0.193, 8.676, 5.859], [4.561, 6.566, 11.083], [7.409, 5.569, 10.852], [9.352, 2.358, 8.904], [8.28, 6.873, 10.398], [8.184, 4.85, 13.672], [0.125, 1.085, 17.411], [2.84, 1.479, 11.224], [9.123, 6.901, 23.14], [4.012, 3.138, 20.476], [7.373, 9.654, 24.913], [5.626, 8.365, 24.533], [3.858, 0.291, 21.321], [2.128, 4.382, 22.95], [5.631, 8.189, 19.069], [3.877, 1.971, 24.972], [7.288, 0.265, 14.594], [6.094, 2.601, 18.502], [3.941, 5.527, 21.363], [9.13, 3.123, 24.538], [0.375, 0.538, 23.439], [5.631, 4.373, 22.953], [0.379, 1.972, 24.967], [8.819, 6.054, 14.58], [0.307, 0.254, 21.247], [0.173, 4.628, 18.023], [9.124, 8.366, 24.532], [9.162, 9.387, 20.762], [3.87, 9.656, 24.908], [7.374, 7.214, 24.96], [6.06, 5.253, 19.058], [9.947, 1.344, 14.788], [7.194, 7.412, 17.274], [7.575, 0.334, 21.393], [7.375, 5.782, 23.433], [2.035, 4.138, 17.536], [9.334, 2.668, 19.826], [0.354, 5.242, 21.091], [5.435, 9.342, 20.847], [1.607, 2.909, 19.57], [2.172, 9.4, 20.858], [3.872, 7.216, 24.959], [3.875, 4.411, 24.905], [2.33, 4.398, 20.775], [0.373, 1.313, 19.362], [0.371, 9.657, 24.904], [3.874, 5.785, 23.433], [7.461, 1.504, 19.761], [7.391, 8.315, 20.953], [7.379, 1.969, 24.974], [3.876, 0.538, 23.445], [0.377, 4.412, 24.901], [5.295, 8.622, 17.067], [5.629, 9.624, 22.955], [2.126, 6.904, 23.135], [5.63, 3.12, 24.54], [2.128, 1.652, 23.151], [7.165, 3.085, 21.016], [5.625, 6.898, 23.143], [0.525, 8.141, 20.422], [2.123, 9.628, 22.95], [9.127, 4.377, 22.95], [2.128, 3.123, 24.536], [5.628, 1.648, 23.158], [5.549, 4.338, 20.863], [3.665, 7.623, 16.762], [9.126, 1.652, 23.154], [7.377, 0.535, 23.446], [8.876, 5.687, 19.411], [2.018, 7.837, 14.46], [10.144, 6.875, 16.925], [2.124, 8.368, 24.529], [3.739, 8.286, 20.819], [7.222, 6.984, 19.454], [0.374, 5.787, 23.428], [7.38, 4.41, 24.908], [9.119, 9.627, 22.953], [8.909, 4.302, 20.865], [0.211, 6.419, 19.086], [0.376, 7.216, 24.955], [3.954, 1.388, 19.171], [2.194, 5.578, 19.12], [9.669, 4.646, 16.145], [4.702, 10.485, 17.123], [2.038, 5.482, 16.05], [3.042, 6.748, 15.401], [4.237, 10.449, 14.142], [8.755, 0.681, 12.487], [10.326, 2.541, 12.604], [1.894, 0.704, 15.442], [0.864, 3.141, 15.993], [9.141, 9.031, 15.66], [7.9, 4.127, 16.99], [3.907, 1.436, 15.769], [1.86, 1.168, 12.499], [8.994, 0.206, 19.275], [6.346, 4.128, 17.678], [8.999, 10.441, 14.239], [2.109, 0.131, 19.267], [9.478, 9.255, 10.933], [5.885, 9.817, 14.038], [10.365, 7.524, 14.298], [9.027, 8.148, 18.866], [4.178, 8.119, 11.5], [10.448, 9.554, 13.657], [6.67, 4.597, 14.128], [2.128, 9.94, 13.769], [5.097, 4.694, 16.598], [8.81, 8.037, 17.06], [4.236, 6.012, 14.344], [5.081, 4.543, 14.814], [3.248, 2.544, 17.464], [7.27, 5.642, 21.314]]}, "structure_after_r2SCAN": {"cell_angstrom": [10.5, 10.5, 30.0], "elements": "O O Si O Si O O O O O Si Si O O O O O O O Si O O Si O O O O O Si O O O O Si O Si O Si O O Si O O O Si O O O Si O Si Si Si Si Si O O O O O O O O O Si Si Si Si O Si O Si O O O Hf O O O O O O O Hf Hf O O O O O Hf Hf O O O O O O Hf Hf O O Hf O Hf O O Hf Hf O Hf Hf O O Hf O Hf O O Hf O O O O O O Hf O Hf O O Hf O O O Hf O Hf Hf O O Hf Hf O Lu O Lu O O Ge O O Lu O O O O Lu O O Ge Ge O O Ge Lu O O O O Lu O Ge O Ge O O", "tags": "111011001000011111000100110010101011101010011011010000000011000001111111212212121112222111212211112111111221122112221222212122221122111211222112111111111111111111111111111111111", "positions_angstrom": [[1.207, 3.939, 11.916], [10.112, 3.801, 8.872], [1.151, 0.61, 8.937], [2.556, 7.418, 8.495], [0.756, 1.385, 15.893], [9.331, 1.802, 10.511], [2.048, 0.667, 7.668], [3.734, 3.728, 5.735], [1.346, 9.635, 9.587], [0.396, 8.59, 7.451], [4.088, 7.032, 8.145], [5.14, 9.681, 6.616], [4.251, 5.845, 7.058], [3.504, 2.982, 11.087], [5.947, 0.165, 19.494], [8.321, 4.822, 11.992], [0.278, 7.262, 9.698], [10.163, 7.056, 12.252], [7.866, 5.01, 7.346], [4.957, 4.532, 6.419], [5.914, 10.472, 7.818], [7.878, 0.049, 9.566], [1.022, 4.642, 8.308], [4.654, 8.32, 7.355], [9.356, 3.558, 13.965], [5.944, 8.983, 9.791], [7.579, 8.41, 7.646], [7.849, 2.363, 8.085], [8.823, 0.184, 10.895], [9.134, 9.117, 5.574], [6.266, 9.659, 12.225], [1.551, 3.405, 7.397], [7.164, 4.405, 9.699], [1.189, 8.236, 8.799], [4.048, 0.231, 10.997], [9.664, 7.567, 10.85], [6.055, 8.308, 15.014], [7.139, 3.821, 8.165], [3.399, 5.577, 11.541], [9.204, 5.132, 5.203], [2.492, 4.312, 11.051], [6.347, 9.361, 5.54], [3.873, 10.435, 5.943], [2.029, 4.824, 9.531], [5.107, 9.442, 11.098], [7.524, 7.031, 5.459], [6.058, 6.043, 11.563], [10.21, 1.087, 8.343], [2.306, 0.413, 6.085], [1.752, 1.577, 10.048], [7.704, 5.474, 5.797], [7.001, 9.549, 8.641], [0.225, 5.644, 5.59], [2.143, 3.384, 5.855], [7.676, 8.526, 6.021], [5.615, 3.677, 7.636], [6.231, 4.824, 5.391], [2.024, 1.841, 5.351], [4.79, 6.523, 9.472], [4.514, 2.858, 14.404], [0.423, 7.21, 5.134], [0.58, 5.734, 7.184], [1.295, 9.807, 5.419], [1.266, 4.502, 5.026], [0.193, 8.676, 5.859], [4.598, 6.545, 11.085], [7.436, 5.535, 10.844], [9.352, 2.352, 8.904], [8.279, 6.838, 10.348], [8.304, 4.745, 13.613], [0.284, 0.919, 17.331], [2.926, 1.46, 11.199], [9.256, 6.725, 23.049], [4.164, 2.986, 20.353], [7.506, 9.478, 24.822], [5.759, 8.189, 24.442], [3.985, 0.121, 21.23], [2.261, 4.205, 22.859], [5.777, 8.022, 18.974], [4.01, 1.795, 24.881], [7.438, 0.112, 14.572], [6.26, 2.405, 18.362], [4.077, 5.355, 21.273], [9.263, 2.946, 24.447], [0.508, 0.361, 23.348], [5.764, 4.197, 22.862], [0.512, 1.795, 24.876], [8.952, 5.928, 14.536], [0.446, 0.087, 21.162], [0.329, 4.452, 17.942], [9.257, 8.19, 24.441], [9.295, 9.222, 20.674], [4.004, 9.479, 24.817], [7.508, 7.037, 24.869], [6.215, 5.074, 18.952], [10.082, 1.215, 14.748], [7.344, 7.245, 17.173], [7.726, 0.174, 21.3], [7.508, 5.606, 23.342], [2.198, 3.979, 17.446], [9.494, 2.489, 19.786], [0.493, 5.066, 21.004], [5.575, 9.167, 20.756], [1.748, 2.733, 19.49], [2.308, 9.222, 20.769], [4.005, 7.039, 24.868], [4.008, 4.234, 24.814], [2.472, 4.227, 20.684], [0.526, 1.14, 19.279], [0.504, 9.48, 24.813], [4.007, 5.608, 23.342], [7.61, 1.338, 19.666], [7.532, 8.146, 20.868], [7.512, 1.793, 24.883], [4.009, 0.361, 23.354], [0.51, 4.236, 24.81], [5.454, 8.433, 16.966], [5.762, 9.448, 22.864], [2.259, 6.728, 23.044], [5.763, 2.943, 24.449], [2.261, 1.475, 23.06], [7.295, 2.927, 20.902], [5.758, 6.722, 23.052], [0.658, 7.975, 20.342], [2.256, 9.451, 22.859], [9.26, 4.2, 22.859], [2.261, 2.947, 24.445], [5.761, 1.472, 23.067], [5.687, 4.184, 20.769], [3.799, 7.472, 16.657], [9.259, 1.476, 23.063], [7.51, 0.358, 23.356], [9.023, 5.523, 19.326], [2.165, 7.692, 14.357], [10.302, 6.723, 16.851], [2.257, 8.191, 24.438], [3.88, 8.116, 20.731], [7.364, 6.818, 19.366], [0.507, 5.61, 23.337], [7.513, 4.234, 24.817], [9.252, 9.451, 22.862], [9.045, 4.136, 20.775], [0.358, 6.238, 18.997], [0.509, 7.04, 24.864], [4.094, 1.204, 19.094], [2.346, 5.403, 19.031], [9.834, 4.495, 16.06], [4.907, 10.302, 17.024], [2.152, 5.335, 15.957], [3.169, 6.588, 15.303], [4.393, 10.308, 14.065], [8.881, 0.595, 12.473], [10.466, 2.409, 12.578], [2.058, 0.546, 15.365], [1.032, 2.98, 15.908], [9.294, 8.892, 15.6], [8.057, 3.972, 16.892], [4.084, 1.279, 15.706], [1.996, 1.12, 12.496], [9.139, 0.036, 19.179], [6.502, 3.95, 17.572], [9.149, 10.307, 14.193], [2.249, -0.049, 19.179], [9.468, 9.205, 10.856], [6.042, 9.678, 13.982], [10.502, 7.406, 14.241], [9.154, 7.986, 18.786], [4.238, 8.102, 11.528], [10.605, 9.44, 13.589], [6.798, 4.445, 14.052], [2.295, 9.803, 13.668], [5.233, 4.514, 16.506], [8.961, 7.872, 16.984], [4.358, 5.842, 14.253], [5.21, 4.377, 14.721], [3.393, 2.375, 17.385], [7.4, 5.484, 21.217]]}, "run_times": ["melt and quench of 2 cells with the learned potential PET-MAD, 64 runs (177 atoms): 4,263 to 6,006 s each on 4 vCPUs (AMD EPYC).", "r²SCAN relaxation, 127 runs (177 atoms): 154 to 1,325 s each on 16 vCPUs (AMD EPYC, Intel Xeon).", "HSE06 single point, 4 runs (177 atoms): 616 to 988 s each on 16 vCPUs (AMD EPYC, Intel Xeon).", "r²SCAN relaxation (177 atoms): 655 s on 16 vCPUs (Intel Xeon)."]}